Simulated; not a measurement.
{"formula": "SrIrGa2", "space_group": "R-3m", "property": "optical response and colour of a metal", "method": {"name": "r²SCAN", "program": "dft", "known_error": "In our tests on 21 metals, its reflectance near 633 nm missed the measured one by 4 percentage points in the median, but by 19 to 28 in copper, TiN and AuAl₂, and in an earlier test by 38 in VN."}, "notes": ["The spectrum is that of independent particles, without local fields or spin–orbit coupling. The free electrons' damping isn't calculated, but taken as 0.1 eV. The transitions between bands are smeared by 0.1 eV, and their lifetimes, which would smooth peaks and dips, are left out.", "A reflectance is a flat surface's at normal incidence, and the colour is that of its mirror reflection in daylight. They and ε are means over polarisations. The film is free-standing and has that mean ε, and the sunlight is AM1.5G. The sphere is far smaller than the wavelength, and a value for a range is a mean over photon energy.", "The lowest plasmon is taken as the first energy at which ε₁ rises through zero with an ε₂ under 2, or under 5 if that zero is sharp. The strongest peak of energy loss can lie far higher. Over 8 eV ε₁ often grazes zero, so the plasmon can be many eV wide, and another zero could have counted. Its energy hasn't been tested against measurement."], "structure": {"cell": {"a": 4.275, "c": 16.551}, "sites": [["Sr", "3a", 0, 0, 0], ["Ir", "3b", 0, 0, 0.5], ["Ga", "6c", 0, 0, 0.202]], "relaxed_in": "r²SCAN", "starting_structure": "a calculated one from the Alexandria database"}, "values": {"unscreened_plasma_energy_of_free_electrons_eV": 4.76, "least_unscreened_plasma_energy_over_polarisations_eV": 1.55, "polarisation_of_plasmon_and_onset": "across c", "lowest_plasmon_eV": 13.34, "interband_onset_eV": null, "reflectance_percent": {"450 nm": 53, "550 nm": 54, "633 nm": 57, "650 nm": 57}, "permittivity_at_633_nm": {"ε1": -6.6, "ε2": 12}, "interband_ε2": {"0.5 eV": 7.4, "0.75 eV": 20, "1 eV": 20, "1.25 eV": 32, "1.5 eV": 24, "2 eV": 11, "3 eV": 5.2, "5 eV": 5.1}, "plasmonic_quality_−ε1/ε2_at_633_nm": 0.56, "colour_CIELAB": {"L*": 79, "a*": 1, "b*": 2, "C*": 2}, "sunlight_absorbed_by_an_opaque_piece_percent": 44, "daylight_through_a_10_nm_film_percent": 37, "width_of_hyperbolic_range_eV": 0.24, "absorption_of_a_small_sphere_in_water_um2_per_um3": {"400 to 700 nm": 19, "700 to 1350 nm": 4.5}, "mean_interband_ε2_from_800_to_2500_nm": 22}, "ground_state": {"method": "r²SCAN", "program": "dft", "energy_above_hull_meV_per_atom": 31, "magnetic_order": "none"}, "notes_on_the_results": {"notes": ["The free electrons' plasma energy is 4.76 eV (5.7 across c and 1.6 along c). The plasmon is given for light polarised across c, where the crystal conducts best. That polarisation's ε₁ first rises through zero at 1.05 eV, but with an ε₂ of 31 that is too damped to count as a plasmon. The lowest zero that is sharp, or has little loss, is the plasmon at 13.34 eV.", "Up to 8 eV, the mean ε₂ of the transitions between bands has local peaks of 33 at 1.3 eV and 6.7 at 6.8 eV. For light polarised across c, the ε₂ of the transitions between bands is already over 1 at 0.3 eV, the lowest energy that is looked at, so no onset is given. A clear window, in which it stays under 1 just above the plasmon, is looked for only where the plasmon lies under 5 eV.", "At 633 nm, by axis, ε is −14 + 15i across c and 7.8 + 5.3i along c. Depending on the polarisation, it reflects 71% across c and 28% along c, a contrast of 43 points.", "Between 0.5 and 5 eV, a small sphere of it in water absorbs with its most prominent peak at 3.58 eV, where its cross-section for each volume is 75 μm² per μm³ and ε is −2.3 + 3.3i for the polarisation that absorbs most. The sphere's plasmon needs ε₁ near −3.5 and a small ε₂.", "From 0.43 eV to 0.67 eV the crystal is hyperbolic: ε₁ is negative for one polarisation and positive for another, and in both larger in size than ε₂. The loss matters least at 0.52 eV, where ε is −76 + 33i across c and 9.7 + 4.4i along c. Its lower end is set by the positive ε₁, and just beyond it ε is 3.9 + 4.0i along c. Its upper end is set by the negative ε₁, and just beyond it ε is −30 + 31i across c. The next widest such range is from 3.12 to 3.34 eV."]}, "run_times": {"this_property": ["r²SCAN single point with independent-particle optics (4 atoms, 700 k-points, 175-point k-mesh for the optics, 64 bands, k·p interpolation between the k-points): 34 s on 4 vCPUs (AMD EPYC)."]}}